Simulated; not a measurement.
{"formula": "Sr2VO4Cl", "space_group": "Pbcm", "property": "infrared spectrum", "method": {"name": "r²SCAN, from the harmonic vibrations at Γ and the Born charges", "program": "dft", "known_error": "In our tests of r²SCAN on 200 measured infrared and Raman lines of 41 crystals, half of the frequencies were within 1.6% and nine in ten within 7%, soft ones worst, but no intensity was compared with a measurement."}, "notes": ["By symmetry, the optical modes are 12Ag + 14B1g + 12B2g + 10B3g, seen in Raman spectra alone; 11B1u + 13B2u + 11B3u, seen in infrared spectra alone; and 10Au, seen in neither.", "Only a few kinds of bond are examined in naming a mode's motion, so it may also stretch others.", "The lines are at their harmonic, transverse frequencies. Stability away from Γ wasn't calculated. Intensities are areas, averaged over directions and for a mole of the formula as it's written. A relative one has the largest as 100, and is null where symmetry forbids the line. Brackets give the direction of the field that is absorbed. Only the main shares of the kinetic energy are given.", "The remaining notes are on the crystal's structure and ground state.", "In our tests on thirteen oxides of pentavalent V, the gap in r²SCAN was from 13% narrower than the measured one to 30% wider, and more often wider."], "structure": {"cell": {"a": 6.554, "b": 7.505, "c": 11.493}, "sites": [["Sr", "4c", 0.1242, 0.25, 0], ["Sr", "4d", 0.364, 0.5335, 0.25], ["V", "4c", 0.6272, 0.25, 0], ["O", "8e", 0.2168, 0.5738, 0.0293], ["O", "8e", 0.4716, 0.2259, 0.619], ["Cl", "4d", 0.0121, 0.8118, 0.25]], "relaxed_in": "r²SCAN", "starting_structure": "a calculated one from the Materials Project"}, "values": {"infrared_active_lines": 35, "strongest_line_cm-1": 815, "its_intensity_km_per_mol": 989, "total_intensity_km_per_mol": 4171, "highest_polar_longitudinal_frequency_cm-1": 916, "lines": [{"frequency_cm-1": 47, "symmetry": "B2u (∥ b)", "relative_intensity": 1, "raman_active": false, "kinetic_energy": "Cl 83%"}, {"frequency_cm-1": 51, "symmetry": "Ag", "relative_intensity": null, "raman_active": true, "kinetic_energy": "Cl 91%"}, {"frequency_cm-1": 66, "symmetry": "Au", "relative_intensity": null, "raman_active": false, "kinetic_energy": "Sr 50%, O 25%, V 25%"}, {"frequency_cm-1": 69, "symmetry": "B1u (∥ c)", "relative_intensity": 0, "raman_active": false, "kinetic_energy": "Sr 67%, O 17%, V 15%"}, {"frequency_cm-1": 73, "symmetry": "B1g", "relative_intensity": null, "raman_active": true, "kinetic_energy": "Sr 86%"}, {"frequency_cm-1": 73, "symmetry": "B2g", "relative_intensity": null, "raman_active": true, "kinetic_energy": "Sr 75%, Cl 18%"}, {"frequency_cm-1": 83, "symmetry": "Ag", "relative_intensity": null, "raman_active": true, "kinetic_energy": "Sr 66%, O 21%"}, {"frequency_cm-1": 93, "symmetry": "B2g", "relative_intensity": null, "raman_active": true, "kinetic_energy": "Sr 59%, O 27%"}, {"frequency_cm-1": 93, "symmetry": "B1g", "relative_intensity": null, "raman_active": true, "kinetic_energy": "Sr 80%"}, {"frequency_cm-1": 97, "symmetry": "B3g", "relative_intensity": null, "raman_active": true, "kinetic_energy": "Sr 51%, O 27%, V 21%"}, {"frequency_cm-1": 100, "symmetry": "B2u (∥ b)", "relative_intensity": 0, "raman_active": false, "kinetic_energy": "Sr 93%"}, {"frequency_cm-1": 102, "symmetry": "B3u (∥ a)", "relative_intensity": 2, "raman_active": false, "kinetic_energy": "Sr 63%, Cl 32%"}, {"frequency_cm-1": 105, "symmetry": "B1g", "relative_intensity": null, "raman_active": true, "kinetic_energy": "Cl 83%"}, {"frequency_cm-1": 108, "symmetry": "B2u (∥ b)", "relative_intensity": 0, "raman_active": false, "kinetic_energy": "Sr 91%"}, {"frequency_cm-1": 110, "symmetry": "Ag", "relative_intensity": null, "raman_active": true, "kinetic_energy": "Sr 84%"}, {"frequency_cm-1": 110, "symmetry": "B1u (∥ c)", "relative_intensity": 0, "raman_active": false, "kinetic_energy": "Sr 72%"}, {"frequency_cm-1": 117, "symmetry": "Ag", "relative_intensity": null, "raman_active": true, "kinetic_energy": "Sr 75%"}, {"frequency_cm-1": 119, "symmetry": "B3u (∥ a)", "relative_intensity": 0, "raman_active": false, "kinetic_energy": "Cl 63%, Sr 27%"}, {"frequency_cm-1": 124, "symmetry": "B2u (∥ b)", "relative_intensity": 0, "raman_active": false, "kinetic_energy": "Sr 65%, O 19%"}, {"frequency_cm-1": 127, "symmetry": "B1g", "relative_intensity": null, "raman_active": true, "kinetic_energy": "Sr 75%"}, {"frequency_cm-1": 130, "symmetry": "B2g", "relative_intensity": null, "raman_active": true, "kinetic_energy": "Sr 52%, V 27%, O 21%"}, {"frequency_cm-1": 131, "symmetry": "Au", "relative_intensity": null, "raman_active": false, "kinetic_energy": "Sr 87%"}, {"frequency_cm-1": 137, "symmetry": "B1g", "relative_intensity": null, "raman_active": true, "kinetic_energy": "Sr 46%, O 32%, V 15%"}, {"frequency_cm-1": 143, "symmetry": "B1u (∥ c)", "relative_intensity": 8, "raman_active": false, "kinetic_energy": "O 40%, Cl 29%, Sr 18%"}, {"frequency_cm-1": 147, "symmetry": "B2g", "relative_intensity": null, "raman_active": true, "kinetic_energy": "Sr 51%, Cl 23%, O 17%"}, {"frequency_cm-1": 149, "symmetry": "B3g", "relative_intensity": null, "raman_active": true, "kinetic_energy": "Sr 50%, Cl 47%"}, {"frequency_cm-1": 160, "symmetry": "B3u (∥ a)", "relative_intensity": 6, "raman_active": false, "kinetic_energy": "Sr 49%, Cl 30%, O 21%"}, {"frequency_cm-1": 161, "symmetry": "Au", "relative_intensity": null, "raman_active": false, "kinetic_energy": "Cl 96%"}, {"frequency_cm-1": 163, "symmetry": "B2u (∥ b)", "relative_intensity": 1, "raman_active": false, "kinetic_energy": "Cl 87%"}, {"frequency_cm-1": 164, "symmetry": "B2g", "relative_intensity": null, "raman_active": true, "kinetic_energy": "O 49%, Sr 19%, V 17%"}, {"frequency_cm-1": 165, "symmetry": "B1u (∥ c)", "relative_intensity": 18, "raman_active": false, "kinetic_energy": "Sr 43%, O 26%, V 22%"}, {"frequency_cm-1": 167, "symmetry": "B1g", "relative_intensity": null, "raman_active": true, "kinetic_energy": "Sr 37%, O 35%, Cl 15%"}, {"frequency_cm-1": 168, "symmetry": "Ag", "relative_intensity": null, "raman_active": true, "kinetic_energy": "Cl 77%, Sr 23%"}, {"frequency_cm-1": 174, "symmetry": "B3u (∥ a)", "relative_intensity": 2, "raman_active": false, "kinetic_energy": "Sr 56%, O 32%"}, {"frequency_cm-1": 176, "symmetry": "B2g", "relative_intensity": null, "raman_active": true, "kinetic_energy": "Cl 41%, O 31%, Sr 20%"}, {"frequency_cm-1": 181, "symmetry": "B2u (∥ b)", "relative_intensity": 19, "raman_active": false, "kinetic_energy": "V 36%, Sr 33%, O 31%"}, {"frequency_cm-1": 182, "symmetry": "B1g", "relative_intensity": null, "raman_active": true, "kinetic_energy": "Sr 40%, O 34%, V 25%"}, {"frequency_cm-1": 182, "symmetry": "B3g", "relative_intensity": null, "raman_active": true, "kinetic_energy": "Sr 48%, O 43%"}, {"frequency_cm-1": 185, "symmetry": "Au", "relative_intensity": null, "raman_active": false, "kinetic_energy": "O 77%, Sr 19%", "motion": "turns VO₄ groups"}, {"frequency_cm-1": 189, "symmetry": "B1u (∥ c)", "relative_intensity": 2, "raman_active": false, "kinetic_energy": "Cl 37%, O 32%, Sr 17%"}, {"frequency_cm-1": 190, "symmetry": "Ag", "relative_intensity": null, "raman_active": true, "kinetic_energy": "O 45%, Sr 36%"}, {"frequency_cm-1": 190, "symmetry": "B1g", "relative_intensity": null, "raman_active": true, "kinetic_energy": "Cl 65%, O 18%"}, {"frequency_cm-1": 194, "symmetry": "B2u (∥ b)", "relative_intensity": 0, "raman_active": false, "kinetic_energy": "O 45%, Sr 29%, V 26%"}, {"frequency_cm-1": 198, "symmetry": "B3g", "relative_intensity": null, "raman_active": true, "kinetic_energy": "Cl 50%, Sr 39%"}, {"frequency_cm-1": 200, "symmetry": "B3u (∥ a)", "relative_intensity": 4, "raman_active": false, "kinetic_energy": "Cl 49%, O 43%"}, {"frequency_cm-1": 205, "symmetry": "Au", "relative_intensity": null, "raman_active": false, "kinetic_energy": "O 45%, Sr 42%"}, {"frequency_cm-1": 206, "symmetry": "B2g", "relative_intensity": null, "raman_active": true, "kinetic_energy": "O 93%", "motion": "turns VO₄ groups"}, {"frequency_cm-1": 206, "symmetry": "B3u (∥ a)", "relative_intensity": 27, "raman_active": false, "kinetic_energy": "Sr 40%, O 40%, V 17%"}, {"frequency_cm-1": 211, "symmetry": "B1u (∥ c)", "relative_intensity": 7, "raman_active": false, "kinetic_energy": "O 67%, Sr 22%"}, {"frequency_cm-1": 217, "symmetry": "B1g", "relative_intensity": null, "raman_active": true, "kinetic_energy": "O 86%", "motion": "turns VO₄ groups"}, {"frequency_cm-1": 221, "symmetry": "B2u (∥ b)", "relative_intensity": 6, "raman_active": false, "kinetic_energy": "O 80%", "motion": "turns VO₄ groups"}, {"frequency_cm-1": 227, "symmetry": "B3g", "relative_intensity": null, "raman_active": true, "kinetic_energy": "O 75%, V 15%"}, {"frequency_cm-1": 229, "symmetry": "B2g", "relative_intensity": null, "raman_active": true, "kinetic_energy": "O 58%, V 24%, Sr 17%"}, {"frequency_cm-1": 234, "symmetry": "Ag", "relative_intensity": null, "raman_active": true, "kinetic_energy": "O 77%", "motion": "turns VO₄ groups"}, {"frequency_cm-1": 244, "symmetry": "B1g", "relative_intensity": null, "raman_active": true, "kinetic_energy": "O 69%, V 21%"}, {"frequency_cm-1": 254, "symmetry": "B1u (∥ c)", "relative_intensity": 2, "raman_active": false, "kinetic_energy": "O 95%", "motion": "turns VO₄ groups"}, {"frequency_cm-1": 263, "symmetry": "B2u (∥ b)", "relative_intensity": 0, "raman_active": false, "kinetic_energy": "O 91%", "motion": "turns VO₄ groups"}, {"frequency_cm-1": 325, "symmetry": "B3g", "relative_intensity": null, "raman_active": true, "kinetic_energy": "O 97%", "motion": "bends VO₄ groups"}, {"frequency_cm-1": 325, "symmetry": "B1u (∥ c)", "relative_intensity": 0, "raman_active": false, "kinetic_energy": "O 86%", "motion": "bends VO₄ groups"}, {"frequency_cm-1": 328, "symmetry": "Ag", "relative_intensity": null, "raman_active": true, "kinetic_energy": "O 97%", "motion": "bends VO₄ groups"}, {"frequency_cm-1": 336, "symmetry": "B2u (∥ b)", "relative_intensity": 6, "raman_active": false, "kinetic_energy": "O 85%", "motion": "bends VO₄ groups"}, {"frequency_cm-1": 342, "symmetry": "Au", "relative_intensity": null, "raman_active": false, "kinetic_energy": "O 100%", "motion": "bends VO₄ groups"}, {"frequency_cm-1": 350, "symmetry": "B2g", "relative_intensity": null, "raman_active": true, "kinetic_energy": "O 86%", "motion": "bends VO₄ groups"}, {"frequency_cm-1": 356, "symmetry": "B1g", "relative_intensity": null, "raman_active": true, "kinetic_energy": "O 84%", "motion": "bends VO₄ groups"}, {"frequency_cm-1": 359, "symmetry": "B3u (∥ a)", "relative_intensity": 0, "raman_active": false, "kinetic_energy": "O 99%", "motion": "bends VO₄ groups"}, {"frequency_cm-1": 371, "symmetry": "B3g", "relative_intensity": null, "raman_active": true, "kinetic_energy": "O 99%", "motion": "bends VO₄ groups"}, {"frequency_cm-1": 377, "symmetry": "Ag", "relative_intensity": null, "raman_active": true, "kinetic_energy": "O 100%", "motion": "bends VO₄ groups"}, {"frequency_cm-1": 379, "symmetry": "Au", "relative_intensity": null, "raman_active": false, "kinetic_energy": "O 89%", "motion": "bends VO₄ groups"}, {"frequency_cm-1": 400, "symmetry": "B1u (∥ c)", "relative_intensity": 1, "raman_active": false, "kinetic_energy": "O 77%, V 21%", "motion": "bends VO₄ groups"}, {"frequency_cm-1": 401, "symmetry": "B2u (∥ b)", "relative_intensity": 2, "raman_active": false, "kinetic_energy": "O 81%, V 18%", "motion": "bends VO₄ groups"}, {"frequency_cm-1": 403, "symmetry": "B3u (∥ a)", "relative_intensity": 3, "raman_active": false, "kinetic_energy": "O 85%", "motion": "bends VO₄ groups"}, {"frequency_cm-1": 411, "symmetry": "Au", "relative_intensity": null, "raman_active": false, "kinetic_energy": "O 86%", "motion": "bends VO₄ groups"}, {"frequency_cm-1": 419, "symmetry": "B2g", "relative_intensity": null, "raman_active": true, "kinetic_energy": "O 83%, V 16%", "motion": "bends VO₄ groups"}, {"frequency_cm-1": 423, "symmetry": "B3u (∥ a)", "relative_intensity": 3, "raman_active": false, "kinetic_energy": "O 88%", "motion": "bends VO₄ groups"}, {"frequency_cm-1": 427, "symmetry": "B3g", "relative_intensity": null, "raman_active": true, "kinetic_energy": "O 80%, V 18%", "motion": "bends VO₄ groups"}, {"frequency_cm-1": 432, "symmetry": "Ag", "relative_intensity": null, "raman_active": true, "kinetic_energy": "O 81%, V 19%", "motion": "bends VO₄ groups"}, {"frequency_cm-1": 436, "symmetry": "B1g", "relative_intensity": null, "raman_active": true, "kinetic_energy": "O 86%", "motion": "bends VO₄ groups"}, {"frequency_cm-1": 800, "symmetry": "B1u (∥ c)", "relative_intensity": 57, "raman_active": false, "kinetic_energy": "O 66%, V 34%", "motion": "stretches V–O antisymmetrically"}, {"frequency_cm-1": 800, "symmetry": "B2g", "relative_intensity": null, "raman_active": true, "kinetic_energy": "O 65%, V 35%", "motion": "stretches V–O antisymmetrically"}, {"frequency_cm-1": 815, "symmetry": "B2u (∥ b)", "relative_intensity": 100, "raman_active": false, "kinetic_energy": "O 68%, V 32%", "motion": "stretches V–O antisymmetrically"}, {"frequency_cm-1": 821, "symmetry": "B3g", "relative_intensity": null, "raman_active": true, "kinetic_energy": "O 69%, V 31%", "motion": "stretches V–O antisymmetrically"}, {"frequency_cm-1": 823, "symmetry": "B1u (∥ c)", "relative_intensity": 45, "raman_active": false, "kinetic_energy": "O 64%, V 36%", "motion": "stretches V–O antisymmetrically"}, {"frequency_cm-1": 826, "symmetry": "Au", "relative_intensity": null, "raman_active": false, "kinetic_energy": "O 70%, V 30%", "motion": "stretches V–O antisymmetrically"}, {"frequency_cm-1": 831, "symmetry": "B1g", "relative_intensity": null, "raman_active": true, "kinetic_energy": "O 66%, V 34%", "motion": "stretches V–O antisymmetrically"}, {"frequency_cm-1": 840, "symmetry": "Ag", "relative_intensity": null, "raman_active": true, "kinetic_energy": "O 73%, V 27%", "motion": "stretches V–O antisymmetrically"}, {"frequency_cm-1": 845, "symmetry": "B3u (∥ a)", "relative_intensity": 67, "raman_active": false, "kinetic_energy": "O 75%, V 24%", "motion": "stretches V–O"}, {"frequency_cm-1": 854, "symmetry": "B2g", "relative_intensity": null, "raman_active": true, "kinetic_energy": "O 67%, V 33%", "motion": "stretches V–O antisymmetrically"}, {"frequency_cm-1": 858, "symmetry": "B1g", "relative_intensity": null, "raman_active": true, "kinetic_energy": "O 68%, V 32%", "motion": "stretches V–O antisymmetrically"}, {"frequency_cm-1": 862, "symmetry": "Au", "relative_intensity": null, "raman_active": false, "kinetic_energy": "O 94%", "motion": "stretches V–O"}, {"frequency_cm-1": 865, "symmetry": "B3u (∥ a)", "relative_intensity": 27, "raman_active": false, "kinetic_energy": "O 90%", "motion": "stretches V–O"}, {"frequency_cm-1": 866, "symmetry": "B3g", "relative_intensity": null, "raman_active": true, "kinetic_energy": "O 96%", "motion": "stretches V–O"}, {"frequency_cm-1": 867, "symmetry": "Ag", "relative_intensity": null, "raman_active": true, "kinetic_energy": "O 93%", "motion": "stretches V–O"}, {"frequency_cm-1": 896, "symmetry": "B2u (∥ b)", "relative_intensity": 2, "raman_active": false, "kinetic_energy": "O 67%, V 33%", "motion": "stretches V–O antisymmetrically"}]}, "ground_state": {"method": "r²SCAN", "program": "dft", "energy_above_hull_meV_per_atom": 0, "magnetic_order": "none"}, "notes_on_the_results": {"notes": ["The Born charges, as means over directions and each element's atoms, are 2.57 for Sr, 3.25 for V, −1.80 for O and −1.21 for Cl. A line's dipole needn't follow from the mean Born charges, since their principal values run from 1.84 to 3.11 for Sr, from −3.10 to −1.02 for O and from −1.46 to −0.81 for Cl."]}, "run_times": {"this_property": ["r²SCAN DFPT Γ-point phonons, permittivity and Born charges with their ground state (32 atoms, 18 k-points, further k-points of its own for the field's response): 2.2 min on 16 vCPUs (Intel Xeon)."]}}